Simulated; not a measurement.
{"step": "TiCpCl2* → TiCl2* + (Cp)*", "abbreviations": {"Cp": "cyclopentadienyl, C5H5"}, "face": "Al₃Ti(110)", "about": "Part of a network of reactions for the thermal atomic layer deposition of Al3Ti on itself. The slab was cut from the crystal at rev-vdW-DF2's lattice (a = 3.833, c = 8.610 Å), and is 8.1 Å thick, with its lowest 57% of atoms held and Al outermost. In rev-vdW-DF2 it had the lowest surface energy of 23 endings of 9 low-index faces that aren't polar, each in its smallest cell, at chemical potentials midway between those of the film's equilibria with its two neighbouring solids. In rev-vdW-DF2's tests of this slab with Cl, CO and an adatom, a finer k-mesh than the energies' moved an energy of adsorption by up to 0.03 eV (1.9%), a wider cell (where the site was the same) by 0.007 eV (0.5%), and more held layers by 0.07 eV (4.5%), where the percentages are of those energies' mean size.", "method": "Plane-wave PAW DFT in our DFT code. rev-vdW-DF2 made the structures and vibrations, from starts that learned potentials proposed, and r²SCAN+rVV10, optB88-vdW and RPBE are single points on those structures. optB88-vdW is close kin to rev-vdW-DF2, so their agreement shows little, and RPBE has no dispersion, so it binds large fragments too weakly. A star marks what is adsorbed. Each fragment is alone in its cell on a clean face, where a film that grows is crowded and rough. Energies are electronic, with no zero-point energy unless they say so. The slab is Al66Ti18, with its lowest 48 atoms held, in a cell of 1.40 nm² by 25 Å, with a dipole correction. Its k-mesh is 2×2 shifted for structures and 3×3 shifted for energies, which are extrapolated from a Gaussian smearing of 0.2 eV. Each energy had a search for lower electronic states. rev-vdW-DF2's also tested for a magnet, and the other methods have spin only where it found one. Wavenumbers are with the slab held still, so by the reduced mass the stretch of a bond to one of its atoms is too low, by up to about half where that atom is much the lighter. Reactants and products are each at their lowest found, and apart, from runs that aren't among those timed here. Atoms count as bonded within 1.22 times the sum of their covalent radii plus 0.1 Å, and hollows of different stacking aren't told apart.", "search": "The learned potential PET-MAD began 32 scans, and refined the lowest, which it also tried at 24 other places. Another learned potential climbed from 32 copies of the lowest tops. DFT tried 2 of the lowest paths, and a lower one may exist. Moves between sites and conformers are taken to be faster than the step. One calculator jumped between all these structures, which is the likely cause of any warning on its trajectory's energy.", "known_errors": ["Against 15 barriers of small molecules on Ru, Rh, Ir and NiAl, derived from measurements (three are those of functionals that match molecular beams, one of them RPBE), the mean absolute error was 0.41 eV (46% of the mean size) in rev-vdW-DF2, 0.50 (55%) in r²SCAN+rVV10, 0.35 (39%) in optB88-vdW and 0.16 (18%) in RPBE. On average rev-vdW-DF2 put the 7 from the gas 0.56 eV (77%) too low, the 5 splittings on the surface 0.29 eV (31%) too low and the 3 recombinations 0.28 eV (22%) too high. In rev-vdW-DF2, 29 differences between them of over 0.2 eV (0.87 on average) were 58% off, and 86% had the right sign. So rev-vdW-DF2 missed our pass mark (0.2 eV and 25%, with differences under 50% off and 85% right in sign). RPBE met it. Trends between faces are barely tested. No measured case had a halogen, a precursor or a large ligand, or was on Mo or a silicide.", "In all 26 whole reactions that were checked against tabulated enthalpies (of metal halides, carbonyls and RuO₄), all four methods put the way from the gaseous precursor to the film too far uphill, by a mean 1.6 to 1.9 eV a molecule (47% to 57% of the mean size). Their spread doesn't show this error, and how it's shared among the steps is unknown.", "A random 162 steps were searched again on PET-MAD alone, about three times as hard and from another seed. In rev-vdW-DF2 its top was over 0.1 eV lower (about 14% of a typical barrier) in 24, and that much higher in 11. Only 10 of the lower ones were converged saddles that lead to the products, and those were at most 0.5 eV lower.", "As a test of the program alone, VASP made r²SCAN+rVV10 single points on the same structures for 1099 steps of smaller fragments without spin. Its barriers differed from our DFT code's by a mean 0.004 eV (0.6% of their mean size), and by at most 0.03."], "outcome": "The top is a saddle that was converged on DFT's forces, with a negative curvature along its mode. DFT relaxations from its two sides gave the structures before and after it. Those could stop at 0.05 eV/Å, so either may be a shelf and no true minimum. It's the highest point of a path of several stages, not all of which DFT followed. The Ti–C distance is already 2.75 Å in the minimum before this saddle, which is past what counts as a bond. ", "top_above_the_reactants_eV": {"rev-vdW-DF2": 1.39, "r²SCAN+rVV10": 1.55, "optB88-vdW": 1.34, "RPBE": 1.27, "range": "0.28 eV, 20% of their mean size (0.21 eV without RPBE)"}, "reaction_energy_eV": {"rev-vdW-DF2": 0.8, "r²SCAN+rVV10": 0.93, "optB88-vdW": 0.78, "RPBE": 0.69, "range": "0.24 eV, 30% of their mean size (0.15 eV without RPBE)", "signs": "agree"}, "rates": {"about": "By transition-state theory, at kT/h over the highest in free energy of the top and the two sides, with no tunnelling, diffusion or count of equivalent paths. Where two fragments meet, a constant is per site, and is to be multiplied by both coverages. The adsorbate's atoms vibrate harmonically on a rigid slab, with imaginary modes and those under 50 cm⁻¹ raised to that, which understates the entropy of what is loosely bound.", "°C": [200, 300, 400], "forward": {"rev-vdW-DF2_zero_point_change_to_the_top_eV": -0.07, "rev-vdW-DF2_prefactor_over_the_top_at_300_°C_per_s": "5.0e+13", "log10_rate_constant_per_s": {"rev-vdW-DF2": [-0.5, 2.1, 3.8], "r²SCAN+rVV10": [-2.1, 0.7, 2.7], "optB88-vdW": [0.1, 2.6, 4.3], "RPBE": [0.8, 3.1, 4.7], "range": [2.9, 2.4, 2.0], "range_without_RPBE": [2.2, 1.9, 1.6]}}, "backward": {"rev-vdW-DF2_zero_point_change_to_the_top_eV": -0.01, "rev-vdW-DF2_prefactor_over_the_top_at_300_°C_per_s": "3.1e+12", "log10_rate_constant_per_s": {"rev-vdW-DF2": [6.2, 7.3, 8.1], "r²SCAN+rVV10": [6.1, 7.2, 8.0], "optB88-vdW": [6.7, 7.7, 8.4], "RPBE": [6.3, 7.4, 8.2], "range": [0.6, 0.5, 0.4], "range_without_RPBE": [0.6, 0.5, 0.4]}}}, "in_rev-vdW-DF2": {"apart": {"TiCpCl2*": "Ti to 4 Al and 1 Ti; Cl to 1 Al (×2)", "TiCl2*": "Ti to 4 Al and 1 Ti; Cl to 1 Al (×2)", "(Cp)*": "C to 1 Al (×2)"}, "along_the_path": {"before": {"eV_against_the_top_on_the_structures_mesh": -0.52, "parting_Ti1–C8_Å": 2.75, "bonded": "Ti to 4 Al and 1 Ti; C to 1 Al (×3); Cl to 1 Al (×2)"}, "top": {"eV_against_the_top_on_the_structures_mesh": 0.0, "parting_Ti1–C8_Å": 3.95, "bonded": "Ti to 4 Al and 1 Ti; C to 1 Al (×2); Cl to 1 Al (×2)"}, "after": {"eV_against_the_top_on_the_structures_mesh": -0.64, "parting_Ti1–C8_Å": 5.02, "bonded": "Ti to 4 Al and 1 Ti; C to 1 Al (×3); Cl to 1 Al (×2)"}}, "at_the_top": {"bonds_to_the_slab_Å": {"Ti1–Ti(s)": [2.6], "Ti1–Al(s)": [2.85, 2.88, 2.89, 2.92], "C2–Al(s)": [2.2], "C10–Al(s)": [2.55], "Cl12–Al(s)": [2.51], "Cl13–Al(s)": [2.44]}, "own_bonds_Å": {"C2–C4": 1.44, "C4–C6": 1.39, "C6–C8": 1.42, "C2–C10": 1.45, "C8–C10": 1.4, "Ti1–Cl12": 2.34, "Ti1–Cl13": 2.36}, "bader_charge_e": -1.15, "bader_charges_e": {"Ti1": 1.01, "C2": -0.43, "C4": -0.09, "C6": -0.05, "C8": -0.06, "C10": -0.17, "Cl12": -0.74, "Cl13": -0.75}, "work_function_eV": {"clean": 4.3, "with_it": 4.52}, "d_band_centre_of_the_bonded_atoms_when_clean_eV": 1.23, "moment_of_the_cell_μB": 0.74, "largest_move_of_a_slab_atom_Å": 0.27, "wavenumbers_cm-1": "66i 18 48 60 67 81 100 109 122 132 156 165 245 298 357 573 590 708 730 764 812 815 833 873 985 987 1046 1055 1112 1237 1304 1337 1405 1448 3073 3099 3113 3124 3140", "structure_Å": "Ti1 0.00 0.00 1.30; C2 4.62 -2.82 2.30; H3 5.01 -3.84 2.18; C4 5.41 -1.69 2.73; H5 6.49 -1.62 2.68; C6 4.55 -0.72 3.25; H7 4.84 0.26 3.60; C8 3.22 -1.24 3.22; H9 2.34 -0.72 3.59; C10 3.25 -2.52 2.66; H11 2.43 -3.23 2.60; Cl12 -1.45 -1.44 2.43; Cl13 1.28 1.64 2.41; Ti(s) -0.02 -0.02 -1.30; Al(s) 1.38 2.20 0.04; Al(s) -1.42 -2.23 0.05; Al(s) -1.40 2.12 0.03; Al(s) 1.33 -2.19 -0.02; Al(s) 4.04 -2.27 0.25"}}, "doubts": ["Some of these results are doubtful; see the notes after them."], "notes_on_the_results": {"doubts": ["TiCpCl2* has a moment in r²SCAN+rVV10 that differs from rev-vdW-DF2's by over 2 μB, so that energy may include the slab's own magnetism."]}, "run_times": ["a search for a fragment's poses with the learned potential PET-MAD (97 atoms): 370 s on 16 vCPUs (AMD EPYC).", "a search for a step's saddles with the learned potential PET-MAD (97 atoms): 3,184 s on 16 vCPUs (Intel Xeon).", "rev-vdW-DF2 search for a saddle and its ends in our DFT code, with the learned potential PET-MAD choosing the steps, 2 runs (97 atoms): 316 to 1,271 s each on 16 vCPUs (AMD EPYC).", "rev-vdW-DF2 relaxation of a slab in our DFT code (84 atoms): 22 s on 16 vCPUs (AMD EPYC).", "rev-vdW-DF2 single point on a slab in our DFT code, with a search for lower electronic states, 3 runs (84 to 97 atoms): 16 to 228 s each on 16 vCPUs (AMD EPYC).", "r²SCAN+rVV10 single point on a slab in our DFT code, with a search for lower electronic states, 2 runs (84 to 97 atoms): 87 to 2,192 s each on 16 vCPUs (AMD EPYC, Intel Xeon).", "optB88-vdW single point on a slab in our DFT code, with a search for lower electronic states, 2 runs (84 to 97 atoms): 23 to 183 s each on 16 vCPUs (AMD EPYC).", "RPBE single point on a slab in our DFT code, with a search for lower electronic states, 2 runs (84 to 97 atoms): 21 to 185 s each on 16 vCPUs (AMD EPYC).", "searches for saddles and their ends with a learned potential, and not DFT (97 atoms): 34 s on one shared H100.", "rev-vdW-DF2 force constants of an adsorbate by finite differences in our DFT code, 3 runs (97 atoms): 484 to 1,239 s each on 16 vCPUs (AMD EPYC, Intel Xeon)."]}